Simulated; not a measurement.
{"formula": "RbNaAsH", "space_group": "P3m1", "property": "effective masses", "method": {"name": "r²SCAN+rVV10 without spin–orbit coupling or phonons, as the bare bands' conductivity masses, averaged over each edge's carriers at 300 K", "program": "The DFT code and BoltzTraP2 26.3.1", "known_error": "In our tests against HSE06 with spin–orbit coupling, r²SCAN's mean masses were 8% off for the electrons of 12 semiconductors and 13% off for the holes of nine, which were mostly too light."}, "notes": ["A carrier's mass is the harmonic mean over directions.", "The distance to the next band is the least at one k-point, among the states within 0.1 eV of the edge.", "Spin–orbit coupling splits a degenerate valence top, and can make the holes' density-of-states mass lighter.", "The remaining notes are on the crystal's structure and ground state.", "The gap in r²SCAN+rVV10 is typically 20 to 30% too narrow, by our tests."], "structure": {"cell": {"a": 5.13, "c": 4.547}, "sites": [["Rb", "1a", 0, 0, 0], ["Na", "1b", "1/3", "2/3", 0.4948], ["As", "1c", "2/3", "1/3", 0.4956], ["H", "1c", "2/3", "1/3", 0.8349]], "relaxed_in": "r²SCAN+rVV10", "starting_structure": "a calculated one from the Alexandria database"}, "values": {"electron_mass_mₑ": 0.26, "electron_masses_by_direction_mₑ": {"in the ab plane": 0.22, "along c": 0.42}, "electron_density_of_states_mass_mₑ": 0.27, "effective_density_of_conduction_states_at_300_K_per_cm3": 3.4e+18, "conduction_bottom_at": "Γ", "distance_to_the_next_conduction_band_eV": 1.38, "hole_mass_mₑ": 1.6, "hole_masses_by_direction_mₑ": {"in the ab plane": 1.3, "along c": 2.9}, "hole_density_of_states_mass_mₑ": 2.5, "effective_density_of_valence_states_at_300_K_per_cm3": 9.9e+19, "valence_top_at": "A", "distance_to_the_next_valence_band_eV": 0.0}, "ground_state": {"method": "r²SCAN+rVV10", "program": "dft", "energy_above_hull_meV_per_atom": 2, "magnetic_order": "none"}, "notes_on_the_results": {"notes": ["Two bands meet at the valence top, to within 5 meV."]}, "run_times": {"this_property": ["r²SCAN+rVV10 single point with band energies, 6 runs (4 atoms, 5×5×5 k-mesh): from 6 s (bands at 153 k-points) to 20 s (bands at 320 k-points) on 4 vCPUs (Intel Xeon), summing to 77 s.", "BoltzTraP2, band interpolation and Boltzmann transport (4 atoms, 3 bands, 440 irreducible k-points): 35 s on 4 vCPUs (AMD EPYC).", "Together these used 7.5 vCPU-minutes."]}}